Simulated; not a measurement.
{"formula": "NpIBr6", "space_group": "C2/m", "property": "effective masses", "method": {"name": "r²SCAN+rVV10 without spin–orbit coupling or phonons, as the bare bands' conductivity masses, averaged over each edge's carriers at 300 K", "program": "The DFT code and BoltzTraP2 26.3.1"}, "notes": ["A carrier's mass is the harmonic mean over directions.", "The distance to the next band is the least at one k-point, among the states within 0.1 eV of the edge.", "The moments are held in their order, which a real crystal may have lost at 300 K. Another order, even of nearly the same energy, can halve or double a heavy mass.", "Values are capped at 50 mₑ. A heavier mass is only rough, and the interpolation's noise can make it far too light.", "In reality an actinide's 5f bands are much changed by spin–orbit coupling and by correlation, which are left out, so the figures for any edge that is made of them are only a rough guide.", "The remaining notes are on the crystal's structure and ground state.", "A partly filled 5f shell has several states in r²SCAN, and a calculation can end in one that is up to 0.1 eV per atom above the lowest, with another gap and another ranking of the magnetic orders.", "The ground state's moments on neptunium are the spins alone, without the orbital moments that spin–orbit coupling brings. The real moments on neptunium, and their order, may be quite different, or they may vanish.", "r²SCAN puts the filled 5f levels of neptunium too high and the empty ones too low, so the real gap may be much wider than r²SCAN's, as it was by 1.5 to 2 eV in our tests of three dioxides.", "With spin–orbit coupling a gap in r²SCAN+rVV10 is usually too narrow, so it needn't be nearer the real one than the gap without.", "r²SCAN+rVV10 can choose the wrong magnetic order, or give one to a crystal that really has none."], "caution": "Some of these results are doubtful; see the notes after them.", "structure": {"cell": {"a": 6.926, "b": 11.285, "c": 8.528, "beta": 109.75}, "sites": [["Np", "2a", 0, 0, 0], ["I", "2d", 0, 0.5, 0.5], ["Br", "4i", 0.4285, 0, 0.1683], ["Br", "8j", 0.0473, 0.1637, 0.7968]], "relaxed_in": "r²SCAN+rVV10", "starting_structure": "a calculated one from the Alexandria database"}, "values": {"electron_mass_mₑ": "over 50", "electron_masses_by_direction_mₑ": {"along b": "over 50", "at 2° from the normal to the ab plane": "over 50", "at 2° from a": "over 50"}, "electron_density_of_states_mass_mₑ": 28, "effective_density_of_conduction_states_at_300_K_per_cm3": 3.8e+21, "distance_to_the_next_conduction_band_of_its_spin_eV": 0.0, "hole_mass_mₑ": 7.1, "hole_masses_by_direction_mₑ": {"at 8° from c": 4.9, "along b": 5.4, "at 8° from the normal to the bc plane": 31}, "hole_density_of_states_mass_mₑ": 9.6, "effective_density_of_valence_states_at_300_K_per_cm3": 7.4e+20, "distance_to_the_next_valence_band_of_its_spin_eV": 0.0}, "ground_state": {"method": "r²SCAN+rVV10", "program": "dft", "energy_above_hull_meV_per_atom": 62, "magnetic_order": "antiferromagnetic"}, "notes_on_the_results": {"notes": ["Electrons: 160 mₑ along b, 230 at 2° from the normal to the ab plane and 520 at 2° from a, with a harmonic mean of 240. Their density-of-states mass, with all bands and valleys, is 28.4 mₑ. At the edge's own wavevector, the next band of its spin lies 0.02 eV higher. Among the states within 0.1 eV of the edge, that vertical distance falls to zero.", "The magnetic cell is twice as large as the crystal's primitive cell. That folds the bands, so the next band can be the same one, brought from another wavevector.", "A check of the slopes at some points suggests that the interpolation makes the electrons about 8% too heavy."], "on_the_method": {"known_error": "We have no test on magnets or on bands as narrow as its electrons' and holes', whose masses depend strongly on the functional, and whose real carriers often hop as small polarons."}}, "run_times": {"this_property": ["r²SCAN+rVV10 single point with band energies, 6 runs (16 atoms, 72 k-points, spin-polarised): from 78 s (bands at 2 k-points) to 12 min (bands at 320 k-points) on 16 vCPUs, summing to 23 min.", "BoltzTraP2, band interpolation and Boltzmann transport (16 atoms, 24 bands, 410 irreducible k-points): 10 s on 4 vCPUs (AMD EPYC).", "Together these used 6.2 vCPU-hours."]}}